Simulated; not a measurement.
{"formula": "AcRhPuO6", "space_group": "P312", "property": "magnetic ground state among collinear orders", "method": {"name": "r²SCAN", "program": "dft", "known_error": "On compounds of Ce, Yb and the actinides in our tests, it told rightly whether a magnet has a net moment or is an antiferromagnet in 29 of 41, and gave moments to 30 of 43 that have no magnetic order."}, "notes": ["The moments are spins alone, and a site's is that within a sphere whose radius is about 0.4 of its atom's shortest bond.", "The values with spin–orbit coupling rest on a further run, with no atom moved and the spins started along c. All the others leave it out. A small change in an actinide's spin doesn't show that the coupling matters little.", "A partly filled 5f shell has several states in r²SCAN, and a calculation can end in one that is up to 0.1 eV per atom above the lowest, with another gap and another ranking of the magnetic orders.", "The moments on plutonium are the spins alone, without the orbital moment, which opposes the spin and is usually as large or larger. The real moments on plutonium, and their order, may be quite different, or they may vanish.", "r²SCAN puts the filled 5f levels of plutonium too high and the empty ones too low, so the real gap may be much wider than r²SCAN's, as it was by 1.5 to 2 eV in our tests of three dioxides."], "caution": "Some of these results are doubtful; see the notes after them.", "values": {"magnetic_order": "ferromagnetic", "kind_of_order_is_decided_in_this_method": false, "net_moment_μB_per_formula_unit": 2.0, "magnetisation_T": 0.17, "site_moments_μB": {"Rh": -0.09, "Pu": 2.21, "O": -0.08}, "with_spin_orbit": {"sizes_of_spin_moments_μB": {"Pu": 2.0}, "net_spin_moment_μB_per_formula_unit": 1.9}, "without_it_on_the_same_k_points": {"sizes_of_spin_moments_μB": {"Pu": 2.21}, "net_spin_moment_μB_per_formula_unit": 2.0}, "list_of_orders_from_another_structure_or_filling": [{"order": "parallel spins", "energy_meV_per_magnetic_atom": 0}, {"order": "spins opposed in none of the Pu–Pu pairs at 5.29 Å and all at 5.60 Å", "energy_meV_per_magnetic_atom": 0.1}, {"order": "spins opposed in 2/3 of the Pu–Pu pairs at 5.29 Å and all at 5.60 Å", "energy_meV_per_magnetic_atom": 1.5}, {"order": "spins opposed in 2/3 of the Pu–Pu pairs at 5.29 Å and none at 5.60 Å", "energy_meV_per_magnetic_atom": 1.6}]}, "structure": {"cell": {"a": 5.294, "c": 5.599}, "sites": [["Rh", "1a", 0, 0, 0], ["Ac", "1d", "1/3", "2/3", 0.5], ["Pu", "1e", "2/3", "1/3", 0], ["O", "6l", 0.3249, 0.0217, 0.7929]], "relaxed_in": "r²SCAN", "starting_structure": "a calculated one from the Alexandria database"}, "ground_state": {"method": "r²SCAN", "program": "dft", "energy_above_hull_meV_per_atom": 70}, "notes_on_the_results": {"notes": ["By their coarse meshes of k-points, the list's energies can be several meV off.", "The runs in the list of orders had another structure, spin state or filling of the orbitals than the ground state, so their energies don't measure the coupling of its spins.", "The magnetic order is undecided, since the lowest states are too close to rank with confidence. One of them has opposed spins and no net moment, and the values are for another.", "This is the lowest state found from 13 collinear starts. The list's distances and energies, per Pu, are from rougher runs with fewer k-points, on one structure close to the final one. With the two compared states relaxed and with the full k-points, the best other state lies 0.1 meV per Pu higher. In the rougher runs, an opposed order at +1.5 meV per Pu has a gap in r²SCAN that is 0.15 eV wider than parallel spins'.", "Parallel spins gain 154 meV per Pu on leaving the crystal's symmetry, under which the electrons share a degenerate level's orbitals equally. That comes from filling some of those orbitals rather than others, together with the distortion, and mostly from the filling if the atoms hardly move.", "Spin–orbit coupling, which the search of orders leaves out, splits an f shell's levels by itself, so the real crystal may gain nothing by distorting.", "A distortion to a lower symmetry strains the crystal by up to 0.2% and shifts atoms by up to 0.04 Å, which is averaged out in the structure that is given. Before that averaging, Pu has 6 O (2 at 2.07, 2 at 2.09 and 2 at 2.10 Å)."]}}